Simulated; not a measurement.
{"formula": "LaYGa2O6", "space_group": "Pmc2_1", "property": "electric field gradients and quadrupole couplings", "method": {"name": "r²SCAN", "program": "dft", "known_error": "In our tests on 74 crystals, 83 quadrupole couplings of various elements lay typically 10% from the measured ones, and within 25% four times in five, though small ones can be far off."}, "notes": ["The gradients are for atoms at rest. Vzz is the tensor's principal value of largest size. A coupling is the size of eQVzz/h, for the isotope's tabulated quadrupole moment Q (Stone, IAEA, INDC(NDS)-0833, 2021). A site's number counts its element's sites in the structure's order.", "The remaining notes are on the crystal's structure and ground state.", "The gap in r²SCAN is typically 20 to 30% too narrow, by our tests."], "caution": "Some of these results are doubtful; see the notes after them.", "values": {"sites": {"La": {"Vzz_1e21_V_per_m2": -12.1, "asymmetry": 0.74, "isotope": "139La", "quadrupole_coupling_size_MHz": 60.3, "highest_NQR_line_MHz": 12.2}, "Y": {"Vzz_1e21_V_per_m2": -6.46, "asymmetry": 0.13}, "Ga": {"Vzz_1e21_V_per_m2": -0.95, "asymmetry": 0.88, "Vzz_axis": "at 74° to its shortest bond (to O)", "isotope": "69Ga", "quadrupole_coupling_size_MHz": 3.94, "highest_NQR_line_MHz": 2.21}, "O1": {"Vzz_1e21_V_per_m2": 6.54, "asymmetry": 0.14, "isotope": "17O", "quadrupole_coupling_size_MHz": 4.05, "highest_NQR_line_MHz": 1.21}, "O2": {"Vzz_1e21_V_per_m2": 5.12, "asymmetry": 0.27, "isotope": "17O", "quadrupole_coupling_size_MHz": 3.17, "highest_NQR_line_MHz": 0.937}, "O3": {"Vzz_1e21_V_per_m2": 5.85, "asymmetry": 0.54, "isotope": "17O", "quadrupole_coupling_size_MHz": 3.62, "highest_NQR_line_MHz": 1.03}, "O4": {"Vzz_1e21_V_per_m2": 5.7, "asymmetry": 0.09, "isotope": "17O", "quadrupole_coupling_size_MHz": 3.53, "highest_NQR_line_MHz": 1.06}}}, "structure": {"cell": {"a": 7.711, "b": 5.383, "c": 5.522}, "sites": [["La", "2a", 0, 0.2398, 0], ["Y", "2b", 0.5, 0.2626, 0.1002], ["Ga", "4c", 0.2577, 0.2471, 0.5421], ["O", "2a", 0, 0.32, 0.5513], ["O", "2b", 0.5, 0.1486, 0.5058], ["O", "4c", 0.2153, 0.0468, 0.243], ["O", "4c", 0.3063, 0.4565, 0.8335]], "relaxed_in": "r²SCAN", "starting_structure": "a calculated one from the Open Quantum Materials Database"}, "ground_state": {"method": "r²SCAN", "program": "dft", "energy_above_hull_meV_per_atom": 37, "magnetic_order": "none"}, "notes_on_the_results": {"notes": ["By Löwdin's projections, Ga's p orbital along the axis of Vzz holds 0.47 electrons, and the two across it 0.46 each on average. These counts move charge from anions to cations, so they compare only between sites with like neighbours, and to about 0.03 electron. In our tests an imbalance of under 0.2 electron followed the gradient poorly.", "Where the asymmetry is near 1, Vzz's sign and axis say little."]}, "run_times": {"this_property": ["r²SCAN single point with electric field gradients (20 atoms, 180 k-points): 32 s on 4 vCPUs (AMD EPYC).", "r²SCAN single point (20 atoms, 180 k-points): 49 s on 4 vCPUs (AMD EPYC).", "Together these used 5.4 vCPU-minutes."]}}